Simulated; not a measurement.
{"formula": "Rb3ScU2Se6", "space_group": "C2/m", "property": "electric field gradients and quadrupole couplings", "method": {"name": "r²SCAN+rVV10", "program": "dft", "known_error": "In our tests on 74 crystals, none a known magnet or with a U, 83 quadrupole couplings lay typically 10% from the measured ones, but small ones can be far off, and in four salts with nearly degenerate d orbitals Fe's Mössbauer splittings were mostly 1.6 to 3 times too large."}, "notes": ["The gradients are for atoms at rest. Vzz is the tensor's principal value of largest size. A coupling is the size of eQVzz/h, for the isotope's tabulated quadrupole moment Q (Stone, IAEA, INDC(NDS)-0833, 2021). A site's number counts its element's sites in the structure's order.", "Spin–orbit coupling is left out, which can move the gradients at and beside U. In our tests it moved some heavy elements' by next to nothing, and Bi's in Bi₂Se₃ by over half.", "The gradients are those of the magnetic state, whose order, uneven filling of the orbitals or slight distortion can give a site a gradient or an asymmetry that the structure's symmetry forbids. Where it makes a site's atoms differ, the largest is given. An NQR line leaves out the hyperfine field of that order, which would split it.", "The remaining notes are on the crystal's structure and ground state.", "A partly filled 5f shell has several states in r²SCAN, and a calculation can end in one that is up to 0.1 eV per atom above the lowest, with another gap and another ranking of the magnetic orders.", "The ground state's moments on uranium are the spins alone, without the orbital moments that spin–orbit coupling brings. The real moments on uranium, and their order, may be quite different, or they may vanish.", "r²SCAN puts the filled 5f levels of uranium too high and the empty ones too low, so the real gap may be much wider than r²SCAN's.", "r²SCAN+rVV10 can choose the wrong magnetic order, or give one to a crystal that really has none."], "caution": "Some of these results are doubtful; see the notes after them.", "values": {"sites": {"Rb1": {"Vzz_1e21_V_per_m2": -5.77, "asymmetry": 0.06, "isotope": "87Rb", "quadrupole_coupling_size_MHz": 18.6, "highest_NQR_line_MHz": 9.32}, "Rb2": {"Vzz_1e21_V_per_m2": -5.5, "asymmetry": 0.02, "isotope": "87Rb", "quadrupole_coupling_size_MHz": 17.7, "highest_NQR_line_MHz": 8.88}, "Sc": {"Vzz_1e21_V_per_m2": 0.106, "asymmetry": 0.95, "Vzz_axis": "at 77° to its shortest bond (to Se)", "isotope": "45Sc", "quadrupole_coupling_size_MHz": 0.565, "highest_NQR_line_MHz": 0.109}, "U": {"Vzz_1e21_V_per_m2": null}, "Se1": {"Vzz_1e21_V_per_m2": 4.41, "asymmetry": 0.15}, "Se2": {"Vzz_1e21_V_per_m2": 4.3, "asymmetry": 0.13}}}, "structure": {"cell": {"a": 7.309, "b": 12.651, "c": 8.27, "beta": 107.16}, "sites": [["Rb", "2a", 0, 0, 0], ["Rb", "4g", 0, 0.3297, 0], ["Sc", "2d", 0, 0.5, 0.5], ["U", "4h", 0, 0.1661, 0.5], ["Se", "4i", 0.2509, 0, 0.6986], ["Se", "8j", 0.2234, 0.3421, 0.6969]], "relaxed_in": "r²SCAN+rVV10", "starting_structure": "a calculated one from the Alexandria database"}, "ground_state": {"method": "r²SCAN+rVV10", "program": "dft", "energy_above_hull_meV_per_atom": 11, "magnetic_order": "ferromagnetic", "kind_of_order_is_decided_in_this_method": false}, "notes_on_the_results": {"notes": ["In 10²¹ V/m², Vzz comes out as +10.4 (asymmetry 0.04) at U. That isn't given as a value, since the f shell may be partly filled, and this calculation can't be relied on for which of its orbitals are filled.", "Where the asymmetry is near 1, Vzz's sign and axis say little.", "The remaining notes are on the crystal's structure and ground state.", "The magnetic order is undecided, since an order that lay near or below parallel spins in rougher runs has no final run on this structure."]}, "run_times": {"this_property": ["r²SCAN+rVV10 single point with electric field gradients, with its SCF unconverged (24 atoms, 64 k-points, spin-polarised): 15 min on 16 vCPUs (Intel Xeon).", "r²SCAN+rVV10 single point with electric field gradients (24 atoms, 64 k-points, spin-polarised): 14 min on 32 vCPUs (AMD EPYC).", "Together these used 11 vCPU-hours."]}}